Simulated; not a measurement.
{"formula": "Sr2IrGe2", "space_group": "C2/m", "property": "relaxed structure and formation energy", "method": {"name": "r²SCAN", "program": "dft", "known_error": "On alloys and other crystals with few anions or none in our tests, it missed measured formation enthalpies by 0.05 eV per atom and volumes by 1.5% on average. Its competing phases and elements may have used any of our builds. Put on one zero, their energies agreed within 0.13 meV per atom in nine of ten, but about one magnetic run in fifty ended in another state."}, "notes": ["A learned potential took the relaxation's first steps, and DFT finished it. No distortion of lower symmetry was looked for, except any that an order of spins or orbitals brings, so the crystal may be unstable against one.", "The values with spin–orbit coupling rest on a further run, with no atom moved. All the others leave it out.", "The hull is built from a list of measured and predicted phases of these elements, in the same method. Most of those were relaxed by a learned potential and then loosely by DFT, which in a few left the potential's cell as it was.", "In our tests the cohesive energies of 22 transition metals missed by 0.4 eV per atom on average, and a compound carries its elements' errors in proportion.", "The states at the Fermi level are averaged over about 0.1 eV.", "A label such as Sr1 counts that element's sites, in the structure's order.", "The formation energy is relative to fcc Sr (ferromagnetic in r²SCAN, unlike the real metal; the moments lower that metal by about 8 meV per Sr atom), fcc Ir and diamond Ge.", "Our list of phases has no other structure of this formula, so none was compared."], "structure": {"cell": {"a": 11.689, "b": 4.448, "c": 10.921, "beta": 118.63}, "sites": [["Sr", "4i", 0.0034, 0, 0.1658], ["Sr", "4i", 0.1857, 0, 0.6059], ["Ir", "4i", 0.2843, 0, 0.1581], ["Ge", "4i", 0.3091, 0, 0.9341], ["Ge", "4i", 0.4973, 0, 0.6234]], "relaxed_in": "r²SCAN", "before_relaxation": {"source": "a calculated one from the Alexandria database", "space_group": "C2/m", "cell": {"a": 11.705, "b": 4.489, "c": 10.98, "beta": 118.44}, "sites": [["Sr", "4i", 0.0029, 0, 0.1665], ["Sr", "4i", 0.1868, 0, 0.6063], ["Ir", "4i", 0.2837, 0, 0.1583], ["Ge", "4i", 0.3108, 0, 0.9349], ["Ge", "4i", 0.4967, 0, 0.6228]]}}, "values": {"formation_energy_eV_per_atom": -0.654, "energy_above_hull_meV_per_atom": 49, "cohesive_energy_eV_per_atom": 4.35, "band_gap_eV": 0.0, "states_at_fermi_level_per_eV_per_atom": 0.51, "unenhanced_sommerfeld_coefficient_mJ_per_K2_per_mol_of_atoms": 1.2, "density_g_per_cm3": 6.83, "volume_Å3_per_atom": 24.92, "magnetic_order": "none", "formation_energy_with_spin_orbit_eV_per_atom": -0.65, "band_gap_with_spin_orbit_eV": 0.0, "states_at_fermi_level_with_spin_orbit_per_eV_per_atom": 0.47, "dimensions_of_bonding": 3, "is_polar": false, "nearest_neighbours_Å": {"Ir–Ge": 2.47, "Sr–Ge": 3.16}, "neighbours": {"Sr1": "7 Ge at 3.20 to 3.64 Å, 4 Ir (1 at 3.32, 2 at 3.36 and 1 at 3.52 Å) and 4 Sr (1 at 3.58, 2 at 3.96 and 1 at 4.05 Å)", "Sr2": "6 Ge at 3.16 to 3.55 Å, 2 Ir at 3.29 Å and 6 Sr at 3.82 to 4.05 Å", "Ir": "4 Ge (2 at 2.47, 1 at 2.52 and 1 at 2.60 Å) and 6 Sr at 3.29 to 3.52 Å", "Ge1": "3 Ir (2 at 2.47 and 1 at 2.60 Å), 6 Sr at 3.16 to 3.64 Å and 2 Ge at 3.29 Å", "Ge2": "1 Ir at 2.52 Å, 1 Ge at 2.73 Å (Ir–Ge–Ge 116°) and 7 Sr (4 at 3.20, 2 at 3.26 and 1 at 3.55 Å)"}, "shortest_distances_of_other_pairs_Å": {"Ir–Ir": 3.86}, "lowest_mixture_of_other_formulas": [{"formula": "Sr3Ir4Ge4", "space_group": "I-43m", "share_of_atoms": 0.55, "formation_energy_eV_per_atom": -0.707, "structure_is_by_analogy": true}, {"formula": "SrGe", "space_group": "Cmcm", "share_of_atoms": 0.3, "formation_energy_eV_per_atom": -0.721, "structure_is_from": "the Materials Project"}, {"formula": "Sr2Ge", "space_group": "Pnma", "share_of_atoms": 0.15, "formation_energy_eV_per_atom": -0.649, "structure_is_from": "the Materials Project"}], "energy_above_that_mixture_meV_per_atom": 49}, "notes_on_the_results": {"notes": ["The relaxed crystal is itself among the listed phases, one from Alexandria.", "No lower state came from starting with parallel or opposed spins."]}, "run_times": {"relaxation_and_ground_state": ["The learned potential PET-MAD, first guess at the structure, which DFT may not use (10 atoms): 15 s on 4 vCPUs (AMD EPYC).", "r²SCAN single point, 4 runs (10 atoms): from 10 s (144 k-points, light settings) to 20 s (40 k-points, spin-polarised) on 4 vCPUs (AMD EPYC), summing to 61 s.", "r²SCAN single point, 8 runs: from 9 s (10 atoms, 144 k-points, spin-polarised, light settings) to 20 s (20 atoms, 72 k-points, spin-polarised, light settings) on 16 vCPUs (AMD EPYC), summing to 1.8 min.", "r²SCAN relaxation (10 atoms, 196 k-points, 7 steps): 19 s on 16 vCPUs (AMD EPYC).", "r²SCAN single point with band energies (10 atoms, 200 k-points, bands at 276 k-points): 19 s on 16 vCPUs (AMD EPYC).", "r²SCAN single point with density of states (10 atoms, 100 k-points, 800-point k-mesh for the density of states): 11 s on 16 vCPUs (AMD EPYC).", "r²SCAN+SOC single point with density of states (10 atoms, 100 k-points, 800-point k-mesh for the density of states): 40 s on 16 vCPUs (AMD EPYC).", "Together these used 57 vCPU-minutes."]}}